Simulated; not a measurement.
{"formula": "TlBaSrYCu2O7", "space_group": "Pm", "property": "magnetic ground state among collinear orders", "method": {"name": "r²SCAN+U (U = 3 eV on Cu)", "program": "dft", "known_error": "It can choose the wrong order, or give one to a crystal that really has none, and on three antiferromagnets of divalent Cu in our tests, r²SCAN with a U made the strongest coupling 1.3 to 1.9 times the measured one. Its competing phases and elements may have used any of our builds. Put on one zero, their energies agreed within 0.13 meV per atom in nine of ten, but about one magnetic run in fifty ended in another state."}, "notes": ["The moments are spins alone, and a site's is that within a sphere whose radius is about 0.4 of its atom's shortest bond.", "A label such as Cu1 counts that element's sites, in the structure's order.", "The values with spin–orbit coupling rest on a further run, with no atom moved and the spins started along c. All the others leave it out.", "In our tests on ten oxides and oxychlorides of divalent Cu, the gap in r²SCAN with a U missed measured ones by 0.4 eV on average, and was from 1.0 too narrow to 0.4 too wide.", "Where Cu is beyond divalent, the gap and the moments can be false: r²SCAN with a U gave both to LaCuO₃, whose films are paramagnetic metals (Wang et al., arXiv:2504.07369, 2025)."], "caution": "Some of these results are doubtful; see the notes after them.", "values": {"magnetic_order": "antiferromagnetic", "kind_of_order_is_decided_in_this_method": true, "net_moment_μB_per_formula_unit": 0.0, "site_moments_μB": {"Cu1": [0.59, -0.59], "Cu2": [0.58, -0.58]}, "with_spin_orbit": {"sizes_of_spin_moments_μB": {"Cu": 0.58}}, "without_it_on_the_same_k_points": {"sizes_of_spin_moments_μB": {"Cu": 0.58}}, "list_of_orders": [{"order": "the ground state's order (spins opposed in all of the Cu1–Cu2 pairs at 3.29 Å, all of the Cu1–Cu1 pairs at 3.83 Å, all of the Cu2–Cu2 pairs at 3.83 Å, all of the Cu1–Cu1 pairs at 3.85 Å and none of the Cu1–Cu2 pairs at 8.99 Å)", "energy_meV_per_magnetic_atom": -168}, {"order": "spins opposed in all of the Cu1–Cu2 pairs at 3.29 Å, all of the Cu1–Cu1 pairs at 3.83 Å, all of the Cu2–Cu2 pairs at 3.83 Å, all of the Cu1–Cu1 pairs at 3.85 Å and all of the Cu1–Cu2 pairs at 8.99 Å", "energy_meV_per_magnetic_atom": -168}, {"order": "spins opposed in none of the Cu1–Cu2 pairs at 3.29 Å, all of the Cu1–Cu1 pairs at 3.83 Å, all of the Cu2–Cu2 pairs at 3.83 Å, all of the Cu1–Cu1 pairs at 3.85 Å and all of the Cu1–Cu2 pairs at 8.99 Å", "energy_meV_per_magnetic_atom": -163}, {"order": "parallel spins", "energy_meV_per_magnetic_atom": 0}]}, "structure": {"cell": {"a": 3.847, "b": 3.829, "c": 12.268, "beta": 90.16}, "sites": [["Tl", "1a", 0, 0, 0], ["Ba", "1b", 0.4423, 0.5, 0.7867], ["Sr", "1b", 0.4406, 0.5, 0.2042], ["Y", "1b", 0.4401, 0.5, 0.4876], ["Cu", "1a", 0.9388, 0, 0.3532], ["Cu", "1a", 0.9412, 0, 0.6192], ["O", "1a", 0.4388, 0, 0.3701], ["O", "1a", 0.441, 0, 0.6042], ["O", "1a", 0.9143, 0, 0.1685], ["O", "1a", 0.9309, 0, 0.8299], ["O", "1b", 0.3526, 0.5, 0.0039], ["O", "1b", 0.9399, 0.5, 0.3707], ["O", "1b", 0.9418, 0.5, 0.6039]], "relaxed_in": "r²SCAN+U (U = 3 eV on Cu)", "starting_structure": "a calculated one from the Materials Project"}, "ground_state": {"method": "r²SCAN+U", "program": "dft", "energy_above_hull_meV_per_atom": 0}, "notes_on_the_results": {"notes": ["By their coarse meshes of k-points, the list's energies can be several meV off.", "Spins are opposed in all of the Cu1–Cu2 pairs at 3.26 Å and in all of the Cu1–Cu1 pairs at 3.83 Å. The pairs that O bridges at over 140° are Cu–O–Cu at 3.83 Å (167 to 169°) and 3.85 Å (168 to 169°), all opposed.", "This is the lowest state found from 20 collinear starts. The list's distances and energies, per Cu, are from rougher runs with fewer k-points, on the structure relaxed from parallel spins. With the two compared states relaxed and with the full k-points, this state lies 170 meV per Cu below parallel spins. The list leaves out further states, from −163 up. In the list, the state at 0 is a metal.", "The electrons with a U may settle in several states, and this is the lowest that a search found in this cell."]}}